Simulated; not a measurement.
{"series": "Scattering at Ir(111), under a thin layer or a sheet", "what_changes": "the layer", "about": "These values are gathered from the members' own records, and the series may have further members that aren't given here. A pair of members is compared in the methods that have both. The methods disagree on it if two put it in opposite orders, each by more than any stated margin, and it's otherwise too close to tell if one is within that margin. Signs are counted likewise. A percentage is null where the mean size is within the margin. Agreement between methods doesn't show that they're right.", "quantities": [{"quantity": "drift_lost", "methods_and_checks": ["Plane-wave PAW DFT in the DFT code gave the probabilities with which the face reflects each Bloch state at the Fermi level of a half-infinite crystal into each other one. Boltzmann's equation then gave what that costs a current along the face, with the crystal's own band velocities and one mean free path for all states. Nothing is fitted. Structures were relaxed in r²SCAN (with rVV10 under a sheet), in cells about 1 nm wide, but for steps and ordered layers. A learned potential first relaxed any defects and roughness, and annealed or melted any cover that was laid at random, which may have ordered. All methods share those structures. Faces and their endings were chosen by their geometry, and not by their energies. drift_lost is 0 for a face that keeps every electron's velocity along it, and 1 for a diffuse one, and it passes 1 where electrons are turned back. One minus it is the specularity that gives a thick film the same resistivity under Fuchs' boundary condition on this crystal's own Fermi surface. That isn't the one that the free-electron formula would fit, nor the share that keeps its wavevector. The added resistivity times the thickness is for one such face on a film that is much thicker than the mean free path, and doesn't depend on that path. Both are means over the current's directions in the face, unless one is named. A point defect's cross-section is the rise in drift_lost over the flat bare face's, times the area for each defect. The atoms are frozen. Left out are roughness on scales beyond the cell, any conduction by surface states or by a covering layer itself, collisions while an electron lingers at the face, and a thin film's own quantised bands. This method missed its lab check. The main method differed from 14 measured rises in resistivity of thin single-crystal films, of 6 elemental metals, by a factor of 1.8 on average (all too low), with a guessed roughness or cover and the other face diffuse. In the one magnet it was over fourfold too low. It differed from 12 measured effects of covering or roughening a face by a factor of 2.0 on average, and on differences between one metal's covers did hardly better than predicting none. Nearly all of those measurements are from one laboratory. No compound has a firm check. Earlier calculations of scattering at faces missed too. For adsorbates in eight small cells, a cutoff of 570 eV, a thicker slab and a denser self-consistent mesh each moved drift_lost by at most 1.5%, four times the summed k-points by at most 3% (but one bare face's by 7%), and a deeper and finer relaxation by at most 6%. Cells 1.5 times as wide moved it by at most 3% for four rough faces and by +13% for an oxidised one, and raised four lone adsorbates' cross-sections by 0 to 23%. A smearing of 0.2 eV can itself change a face's reflections. Quantum wave packets, in tight-binding models fitted to DFT, were run on wide unrelaxed films 4 to 10 nm thick, with a lifetime of 15 fs. Their rise over the bulk's resistivity was the following multiple of this model's for the same finite film: 1.07 to 1.4 for rough Cu(111) and Cu(100), 1.4 to 1.6 for rough Rh(111), 1.6 to 2.4 for rough Mo(100), 0.8 to 0.9 for flat Cu(111), 1.2 to 1.3 for flat Rh(111), and 1.6 to 1.9 for flat Mo(100). On flat Cu(100) they gave a rise of 2 to 4%, where this model gives under 0.5%."], "members": [{"member": "flat and bare", "r²SCAN": 0.506, "PBEsol": 0.536, "LAK": 0.478, "PBEsol+SOC": 0.495}, {"member": "a sheet of graphene", "note": "To fit this cell, the sheet's lattice was turned by 23.4° from the face's shortest vector, and strained by +1.4%. A real sheet may have another angle and a longer moiré, and scatter otherwise.", "r²SCAN": 0.51, "PBEsol": 0.54, "LAK": 0.49, "PBEsol+SOC": 0.5}, {"member": "a sheet of hexagonal BN", "note": "To fit this cell, the sheet's lattice was turned by 23.4° from the face's shortest vector, and strained by -0.4%. A real sheet may have another angle and a longer moiré, and scatter otherwise.", "r²SCAN": 0.511, "PBEsol": 0.541, "LAK": 0.49, "PBEsol+SOC": 0.5}, {"member": "a thin quenched layer of Al2O3", "note": "Its two samples' drift_lost differs by 0.08.", "r²SCAN": 0.788, "PBEsol": 0.792, "LAK": 0.794, "PBEsol+SOC": 0.79}, {"member": "a thin quenched layer of Co"}, {"member": "a thin quenched layer of IrO2", "r²SCAN": 0.822, "PBEsol": 0.831, "LAK": 0.822, "PBEsol+SOC": 0.823}, {"member": "a thin quenched layer of Ru", "note": "So thin a metal can crystallise as it cools, and its scattering then hangs on how its count of atoms fits the cell. Here each sample formed planes, of 16+16 atoms.", "r²SCAN": 0.488, "PBEsol": 0.508, "LAK": 0.47, "PBEsol+SOC": 0.481}, {"member": "a thin quenched layer of Si3N4", "note": "Its two samples' drift_lost differs by 0.07.", "r²SCAN": 0.807, "PBEsol": 0.813, "LAK": 0.813, "PBEsol+SOC": 0.818}, {"member": "a thin quenched layer of SiC", "r²SCAN": 0.742, "PBEsol": 0.759, "LAK": 0.736, "PBEsol+SOC": 0.754}, {"member": "a thin quenched layer of SiO2", "r²SCAN": 0.837, "PBEsol": 0.834, "LAK": 0.845, "PBEsol+SOC": 0.815}, {"member": "a thin quenched layer of SiO2 with about 4 more O atoms on each nm²"}, {"member": "a thin quenched layer of SiOCH", "r²SCAN": 0.8, "PBEsol": 0.802, "LAK": 0.807, "PBEsol+SOC": 0.8}, {"member": "a thin quenched layer of Ta", "note": "So thin a metal can crystallise as it cools, and its scattering then hangs on how its count of atoms fits the cell. Here each sample formed planes, of 13+13+1 or 13+14 atoms.", "r²SCAN": 0.734, "PBEsol": 0.751, "LAK": 0.721, "PBEsol+SOC": 0.746}, {"member": "a thin quenched layer of TaN", "note": "Sample 1 of the layer is at least partly crystalline: in its most ordered slice of 16 heavy atoms, the strongest Bragg peak off the normal is 0.87 of the way from that of random places to a lattice's. Its two samples' drift_lost differs by 0.11.", "r²SCAN": 0.749, "PBEsol": 0.763, "LAK": 0.744, "PBEsol+SOC": 0.76}, {"member": "a thin quenched layer of TiN", "note": "So thin a layer of TiN can crystallise as it cools, and its scattering then hangs on how its count of atoms fits the cell. Sample 1 of the layer is at least partly crystalline: in its most ordered slice of 16 heavy atoms, the strongest Bragg peak off the normal is 0.96 of the way from that of random places to a lattice's. Its two samples' drift_lost differs by 0.05.", "r²SCAN": 0.689, "PBEsol": 0.704, "LAK": 0.684, "PBEsol+SOC": 0.697}]}]}